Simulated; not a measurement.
{"formula": "HfRh2IrB", "space_group": "P4/mmm", "property": "plasma frequency and Fermi velocity", "method": {"name": "r²SCAN", "program": "The DFT code and BoltzTraP2 26.3.1", "known_error": "In our tests on 28 metals, its plasma frequencies missed the measured ones by 13% in the median and were mostly too high, most of all in the magnets Fe and FeSn, at 1.7 and 2.6 times the measured."}, "notes": ["BoltzTraP2 interpolated the bands from 4624 irreducible k-points. The sums over the Fermi surface are at 300 K, without spin–orbit coupling. The plasma frequency is Drude's, unscreened. All electrons are taken to have one mean free path λ, which isn't calculated. Correlations that make electrons heavier are left out."], "caution": "Some of these results are doubtful; see the notes after them.", "values": {"plasma_frequency_eV": 0.88, "rms_fermi_velocity_1e5_m_per_s": 3.3, "resistivity_times_mean_free_path_1e-16_ohm_m2": 236, "lowest_plasma_frequency_eV": 0.81, "highest_plasma_frequency_eV": 1.02, "resistivity_times_mean_free_path_along_best_axis_1e-16_ohm_m2": 157, "resistivity_times_mean_free_path_along_worst_axis_1e-16_ohm_m2": 314}, "structure": {"cell": {"a": 4.112, "c": 4.105}, "sites": [["Hf", "1a", 0, 0, 0], ["Rh", "2e", 0, 0.5, 0.5], ["Ir", "1c", 0.5, 0.5, 0], ["B", "1d", 0.5, 0.5, 0.5]], "relaxed_in": "r²SCAN", "starting_structure": "a calculated one from the Alexandria database"}, "ground_state": {"method": "r²SCAN", "program": "dft", "energy_above_hull_meV_per_atom": 84, "magnetic_order": "none"}, "notes_on_the_results": {"notes": ["The plasma frequency is 0.81 eV in the ab plane and 1.02 along c, with a root mean square of 0.88. On their own k-mesh, these sums have 0.038 states per eV and atom at the Fermi level.", "The resistivity times λ is 314 × 10⁻¹⁶ Ω m² in the ab plane and 157 along c, with a harmonic mean of 236.", "In this method it has few carriers, whose number rests on a slight overlap of the bands, so these figures are only rough."]}, "run_times": {"this_property": ["r²SCAN single point with band energies, 6 runs (5 atoms, 600 k-points): from 7 s (bands at 112 k-points) to 24 s (bands at 320 k-points) on 4 vCPUs, summing to 69 s.", "r²SCAN single point with band energies, 5 runs (5 atoms, 600 k-points): from 7 s (bands at 648 k-points) to 16 s (bands at 1,764 k-points) on 16 vCPUs (AMD EPYC), summing to 56 s.", "BoltzTraP2, band interpolation and Boltzmann transport, 4 runs (5 atoms): from 4 s (4 bands, 112 irreducible k-points) to 26 s (6 bands, 1,764 irreducible k-points) on 4 vCPUs (AMD EPYC), summing to 39 s.", "BoltzTraP2, band interpolation and Boltzmann transport (5 atoms, 4 bands, 4,624 irreducible k-points): 2.1 min on 32 vCPUs (AMD EPYC).", "Together these used 90 vCPU-minutes."]}}